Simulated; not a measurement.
{"series": "Loss of Me from GeMeₙ(NH2)₄₋ₙ as a radical, in the gas", "what_changes": "the number of Me ligands, n", "about": "These values are gathered from the members' own records, and the series may have further members that aren't given here. A pair of members is compared in the methods that have both. The methods disagree on it if two put it in opposite orders, each by more than any stated margin, and it's otherwise too close to tell if one is within that margin. Signs are counted likewise. A percentage is null where the mean size is within the margin. Agreement between methods doesn't show that they're right.", "quantities": [{"quantity": "the reaction's enthalpy at 298 K, in kJ/mol", "methods_and_checks": ["Single points, in Gaussian bases, on PBE0-D3(BJ) structures, with shared vibrational and spin–orbit terms. CCSD(T) is in a triple-zeta basis, with MP2's correction to quadruple zeta. A member may never have been made. The check that follows covers only the members that are marked as within it. On 36 measured main-group bond enthalpies (nearly all to H, halogens or alkyls, and none of them to Ga or In), ωB97M-V is off by a mean of 10 kJ/mol (3.1%), and passes the marks that were set beforehand."], "members": [{"member": "GeMe(NH2)3", "note": "It's within the check.", "ωB97M-V": 324.8, "PBE0-D3(BJ)": 313.5, "r²SCAN-D4": 291.6, "ωB97M(2)": 333.2, "CCSD(T)": 331.2}, {"member": "GeMe2(NH2)2", "note": "It's within the check.", "ωB97M-V": 325.7, "PBE0-D3(BJ)": 315.2, "r²SCAN-D4": 294.5, "ωB97M(2)": 333.7, "CCSD(T)": 330.6}, {"member": "GeMe3(NH2)", "note": "It's within the check.", "ωB97M-V": 325.7, "PBE0-D3(BJ)": 316.2, "r²SCAN-D4": 297.1, "ωB97M(2)": 333.2, "CCSD(T)": 329.8}, {"member": "GeMe4", "note": "It's within the check.", "ωB97M-V": 337.6, "PBE0-D3(BJ)": 328.8, "r²SCAN-D4": 312.0, "ωB97M(2)": 344.4, "CCSD(T)": 340.0}], "agreement": {"margin": 4.0, "all methods": {"on_each_member's_sign": {"agree": 4, "disagree": 0}, "on_each_pair's_order": {"agree": 3, "disagree": 0, "too_close_to_tell": 3}}, "PBE0-D3(BJ) against ωB97M-V": {"on_each_member's_sign": {"agree": 4, "disagree": 0}, "on_each_pair's_order": {"agree": 3, "disagree": 0, "too_close_to_tell": 3}, "mean_difference": -10.0, "mean_absolute_difference_as_percent_of_the_mean_size": 3.1, "mean_absolute_difference_in_changes_between_members_as_percent_of_their_mean_size": 22.1}, "r²SCAN-D4 against ωB97M-V": {"on_each_member's_sign": {"agree": 4, "disagree": 0}, "on_each_pair's_order": {"agree": 3, "disagree": 0, "too_close_to_tell": 3}, "mean_difference": -29.6, "mean_absolute_difference_as_percent_of_the_mean_size": 9.0, "mean_absolute_difference_in_changes_between_members_as_percent_of_their_mean_size": 66.1}, "ωB97M(2) against ωB97M-V": {"on_each_member's_sign": {"agree": 4, "disagree": 0}, "on_each_pair's_order": {"agree": 3, "disagree": 0, "too_close_to_tell": 3}, "mean_difference": 7.67, "mean_absolute_difference_as_percent_of_the_mean_size": 2.3, "mean_absolute_difference_in_changes_between_members_as_percent_of_their_mean_size": 13.8}, "CCSD(T) against ωB97M-V": {"on_each_member's_sign": {"agree": 4, "disagree": 0}, "on_each_pair's_order": {"agree": 3, "disagree": 0, "too_close_to_tell": 3}, "mean_difference": 4.45, "mean_absolute_difference_as_percent_of_the_mean_size": 1.4, "mean_absolute_difference_in_changes_between_members_as_percent_of_their_mean_size": 33.3}}}, {"quantity": "the length of the bond that breaks, in Å", "methods_and_checks": ["Relaxed in PBE0-D3(BJ), in the DFT code. On 33 measured gas-phase bond lengths, PBE0-D3(BJ) is off by a mean of 0.009 Å (0.5%), and passes the marks that were set beforehand."], "members": [{"member": "GeMe(NH2)3", "PBE0-D3(BJ)": 1.938}, {"member": "GeMe2(NH2)2", "PBE0-D3(BJ)": 1.936}, {"member": "GeMe3(NH2)", "PBE0-D3(BJ)": 1.955}, {"member": "GeMe4", "PBE0-D3(BJ)": 1.952}]}]}